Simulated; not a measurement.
{"formula": "Ta2WTe6", "space_group": "C2/m", "property": "plasma frequency and Fermi velocity", "method": {"name": "r²SCAN+rVV10", "program": "The DFT code and BoltzTraP2 26.3.1", "known_error": "In our tests on 28 metals, its plasma frequencies missed the measured ones by 13% in the median and were mostly too high, most of all in the magnets Fe and FeSn, at 1.7 and 2.6 times the measured."}, "notes": ["BoltzTraP2 interpolated the bands from 5007 irreducible k-points. The sums over the Fermi surface are at 300 K, without spin–orbit coupling. The plasma frequency is Drude's, unscreened. All electrons are taken to have one mean free path λ, which isn't calculated. Correlations that make electrons heavier are left out."], "values": {"plasma_frequency_eV": 1.55, "rms_fermi_velocity_1e5_m_per_s": 3.14, "resistivity_times_mean_free_path_1e-16_ohm_m2": 68.3, "lowest_plasma_frequency_eV": 1.14, "highest_plasma_frequency_eV": 2.11, "resistivity_times_mean_free_path_along_best_axis_1e-16_ohm_m2": 39.5, "resistivity_times_mean_free_path_along_worst_axis_1e-16_ohm_m2": 113}, "structure": {"cell": {"a": 14.983, "b": 3.655, "c": 9.497, "beta": 113.43}, "sites": [["Ta", "4i", 0.3653, 0, 0.7135], ["W", "2a", 0, 0, 0], ["Te", "4i", 0.004, 0, 0.3029], ["Te", "4i", 0.292, 0, 0.3794], ["Te", "4i", 0.3561, 0, 0.9857]], "relaxed_in": "r²SCAN+rVV10", "starting_structure": "a calculated one, made by putting other elements into a structure from the Materials Project or the Crystallography Open Database and relaxing it with the learned potential PET-OMat"}, "ground_state": {"method": "r²SCAN+rVV10", "program": "dft", "energy_above_hull_meV_per_atom": 31, "magnetic_order": "none"}, "notes_on_the_results": {"notes": ["The plasma frequency is 2.11 eV along b, 1.22 at 2° from a and 1.14 at 2° from the normal to the ab plane, with a root mean square of 1.55. On their own k-mesh, these sums have 0.25 states per eV and atom at the Fermi level.", "The resistivity times λ is 39.5 × 10⁻¹⁶ Ω m² along b, 102 at 5° from c and 113 at 5° from the normal to the bc plane, with a harmonic mean of 68.3."]}, "run_times": {"this_property": ["r²SCAN+rVV10 single point with band energies, 12 runs (9 atoms, 225 k-points): from 10 s (bands at 320 k-points) to 49 s (bands at 1,669 k-points) on 16 vCPUs, summing to 5.1 min.", "BoltzTraP2, band interpolation and Boltzmann transport, 4 runs (9 atoms): from 3 s (6 bands, 104 irreducible k-points) to 19 s (6 bands, 1,796 irreducible k-points) on 4 vCPUs (AMD EPYC), summing to 29 s.", "BoltzTraP2, band interpolation and Boltzmann transport (9 atoms, 6 bands, 5,007 irreducible k-points): 56 s on 32 vCPUs (Intel Xeon).", "Together these used 1.9 vCPU-hours."]}}